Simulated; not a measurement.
{"title": "In(CH₃)₃(g) → In(CH₃)₂* + CH₃*, at an adatom and the nearest rest atom (bare Ge and bare Ge) on Ge(111)-2×2 with adatoms", "sort": "dissociative adsorption", "process": "epitaxy on Ge from the vapour, or its doping, pretreatment or contamination", "equation": "In(CH₃)₃(g) → In(CH₃)₂* + CH₃*", "surface": "Ge(111)-2×2 with adatoms: one adatom over a second-layer atom (the T4 site) and one rest atom in each 2×2 unit, as a model of the clean face's larger reconstruction. It is clean. The site is an adatom and the nearest rest atom (Ge and Ge), which are bare. In the equation, * marks a group on the surface.", "molecules": ["trimethylindium"], "series": [{"series": "dissociative adsorption, as the reaction changes (crystal: Ge; face: (111)-2×2 with adatoms; cover of the other sites: none; at an adatom and the nearest rest atom (bare Ge and bare Ge))", "what_changes": "the reaction", "here": "In(CH₃)₃(g) → In(CH₃)₂* + CH₃*"}, {"series": "dissociative adsorption, as the crystal changes (reaction: In(CH₃)₃(g) → In(CH₃)₂* + CH₃*; face: (111)-2×2 with adatoms; cover of the other sites: none; site: an adatom and the nearest rest atom)", "what_changes": "the crystal", "here": "Ge, at an adatom and the nearest rest atom (bare Ge and bare Ge)"}], "method": {"slab": "The slab has 8 atomic layers, and was built at the bulk's r²SCAN+rVV10 lattice constants. Its lowest two layers are held, as is the underside's ending of H. The top's reconstruction and cover were chosen, and weren't tested against others. For this record DFT relaxed all but the 36 held atoms of the slab's 111 (Ge₉₉H₁₂), in a periodic cell of 13.86 by 13.86 Å at 60° (1.66 nm²) that is 30 Å high.", "dft": "Plane-wave PAW DFT in our DFT code, with a cutoff of 510 eV (around which the plane waves fade out), a 2×2 mesh of k-points shifted from Γ by 0.5 and 0.5 of a step, Gaussian smearing of 0.02 eV and a dipole correction. Each gas is one molecule in a box, at the same cutoff. Structures were converged on r²SCAN+rVV10's own forces, to 0.03 eV/Å unless a doubt says otherwise, by our optimiser, in which a learned potential only chooses the next point. Each energy is then a single point with a search for lower electronic states, magnetic ones included. The values in HSE06-D3(BJ), rev-vdW-DF2 and RPBE are such single points on r²SCAN+rVV10's structures, and not those methods' own minima or saddles. RPBE has no dispersion term, so can put a state that dispersion binds, as it does a large adsorbed molecule, far too high.", "search": "Paths were searched with the potential PET-MAD (PET-MAD-S 1.6, learned from r²SCAN without spin), with D3(BJ) added. From 4 choices of reacting atoms it relaxed 104 poses with the bonds half made, tried to climb from 16 of them to saddles, and drove the bonds from 10 other starts, and found 10 paths, repeats included. The choices were of these sorts: In(CH₃)₂ goes to the Ge adatom and CH₃ to the Ge rest atom; In(CH₃)₂ goes to the Ge rest atom and CH₃ to the Ge adatom. 2 of the lowest paths were then tried in DFT. The record gives one that runs downhill from the gas if there is one, and otherwise the lowest, preferring those without side reactions. Each saddle has a negative curvature in DFT, and was followed down on both sides. A lower path, or another reaction altogether, may exist. Any barrier between the gas and the path's start wasn't searched for in DFT.", "zero_point_terms": "They are harmonic, from the vibrations of 16 atoms at and around the reacting bonds, with all the others held. Each is for r²SCAN+rVV10's own states, and needn't suit a method whose value is between others. None is given for a value whose free molecule isn't wholly among those atoms.", "warnings": "The optimiser's points go through the program's interface for dynamics, which can warn of a trajectory's energy whenever the search jumps to an unrelated structure. A real change of electronic state at a given structure shows against its single point, and is then listed as a doubt."}, "known_errors": ["This sort of step missed our check against measurements. Against 3 measured activation energies of hydrides' and HCl's sticking on Si(001) and Ge(001), with zero-point terms added and the lowest of our mechanisms for each, r²SCAN+rVV10 was off by 0.33 eV on average (98% of their mean size), and too low in each. On the same structures the error was 0.26 eV (77%) in HSE06-D3(BJ), 0.21 eV (62%) in rev-vdW-DF2, 0.19 eV (57%) in RPBE. An apparent activation energy of sticking is only a rough measure of the saddle's energy from the gas.", "In 94 random steps of this kind, a second search with two to four times the tries found a path more than 0.1 eV lower, or one with no barrier, in 6, where barriers averaged 1.0 eV. Six slower ones hadn't ended, and neither search can find a mechanism that wasn't among its routes.", "On our structures, mostly of non-metals, VASP's single points repeated 133 of r²SCAN+rVV10's barriers to 0.008 eV on average (1% of their mean size), and 159 reaction energies to 0.012 eV (1%). A finer k-mesh moved such values by under 0.01 eV on average (under 1%), and by 0.17 eV at most.", "Energies are electronic ones, extrapolated to no smearing, with no zero-point, thermal or entropy terms and no spin–orbit coupling. They hold for this slab and coverage, and the slab's size wasn't varied for this case."], "reacting_bonds": {"site_and_mechanism": "In(CH₃)₂ goes to the Ge rest atom and CH₃ to the Ge adatom", "bonds_to_form": ["In112–Ge3", "C113–Ge110"], "bonds_to_break": ["In112–C113"]}, "outcome": "One saddle was found on the path.", "values": [{"quantity": "barrier", "definition": "The energy of the saddle less that of the path's start.", "eV": {"r²SCAN+rVV10": 0.15, "HSE06-D3(BJ)": 0.16, "rev-vdW-DF2": 0.19, "RPBE": 0.23}, "agreement": "The slab's 3 methods with dispersion span 0.04 eV, or 27% of r²SCAN+rVV10's value.", "zero_point_term_to_add_eV": {"r²SCAN+rVV10": -0.01}}, {"quantity": "saddle's energy from the gas", "definition": "The energy of the saddle less that of the reactants apart. It's negative where the saddle lies below the gas's level.", "eV": {"r²SCAN+rVV10": -0.8, "HSE06-D3(BJ)": -0.9, "rev-vdW-DF2": -0.57, "RPBE": 0.24}, "agreement": "The slab's 3 methods with dispersion agree on the sign, and span 0.33 eV, or 41% of r²SCAN+rVV10's value. RPBE, without dispersion, has the opposite sign to r²SCAN+rVV10."}, {"quantity": "reverse barrier", "definition": "The energy of the saddle less that of the path's end.", "eV": {"r²SCAN+rVV10": 1.01, "HSE06-D3(BJ)": 1.11, "rev-vdW-DF2": 0.83, "RPBE": 0.97}, "agreement": "The slab's 3 methods with dispersion span 0.28 eV, or 28% of r²SCAN+rVV10's value.", "zero_point_term_to_add_eV": {"r²SCAN+rVV10": -0.05}}, {"quantity": "adsorption energy", "definition": "The energy of the path's start less that of the reactants apart. It's negative where the gas binds, before it reacts. Only places near the reacting sites were searched.", "eV": {"r²SCAN+rVV10": -0.95, "HSE06-D3(BJ)": -1.07, "rev-vdW-DF2": -0.76, "RPBE": 0.01}, "agreement": "The slab's 3 methods with dispersion agree on the sign, and span 0.31 eV, or 33% of r²SCAN+rVV10's value."}, {"quantity": "reaction energy", "definition": "The energy of the path's end less that of the reactants apart. It's negative where the step releases energy. The product is the minimum in which this path ends, and may not be the lowest.", "eV": {"r²SCAN+rVV10": -1.8, "HSE06-D3(BJ)": -2.01, "rev-vdW-DF2": -1.4, "RPBE": -0.73}, "agreement": "The slab's 3 methods with dispersion agree on the sign, and span 0.61 eV, or 34% of r²SCAN+rVV10's value. RPBE, without dispersion, has the same sign as r²SCAN+rVV10."}], "rate_constants": {"about": "log₁₀ of rates in s⁻¹ over one saddle at one site, by harmonic transition-state theory. Each takes its method's energies, and r²SCAN+rVV10's quantum vibrations of the atoms that the zero-point terms cover, with those under 50 cm⁻¹ raised to that. The spread is that of the methods with dispersion. It isn't the whole error, since tunnelling, other paths, anharmonic motion and the other atoms' entropy are left out. None is given where a barrier is too low for the theory, or from a molecule that the method binds by under 3kT. They haven't been checked against measurements, and aren't rates of growth or etching.", "tables": [{"of": "From the path's start over the saddle. The molecule can desorb instead, so this doesn't rank gases by how readily they react.", "rates": [{"celsius": 300, "log10_per_second": {"r²SCAN+rVV10": 11.2, "HSE06-D3(BJ)": 11.1, "rev-vdW-DF2": 10.8, "RPBE": null}, "spread_in_decades": 0.4}, {"celsius": 400, "log10_per_second": {"r²SCAN+rVV10": 11.4, "HSE06-D3(BJ)": 11.3, "rev-vdW-DF2": 11.1, "RPBE": null}, "spread_in_decades": 0.3}, {"celsius": 500, "log10_per_second": {"r²SCAN+rVV10": 11.5, "HSE06-D3(BJ)": 11.5, "rev-vdW-DF2": 11.3, "RPBE": null}, "spread_in_decades": 0.2}]}, {"of": "Backwards from the path's end over the saddle.", "rates": [{"celsius": 300, "log10_per_second": {"r²SCAN+rVV10": 4.2, "HSE06-D3(BJ)": 3.3, "rev-vdW-DF2": 5.7, "RPBE": 4.5}, "spread_in_decades": 2.4}, {"celsius": 400, "log10_per_second": {"r²SCAN+rVV10": 5.5, "HSE06-D3(BJ)": 4.7, "rev-vdW-DF2": 6.8, "RPBE": 5.8}, "spread_in_decades": 2.1}, {"celsius": 500, "log10_per_second": {"r²SCAN+rVV10": 6.5, "HSE06-D3(BJ)": 5.8, "rev-vdW-DF2": 7.6, "RPBE": 6.7}, "spread_in_decades": 1.8}]}]}, "notes": ["A separate search over sites and conformers found no product of this equation alone that lies more than 0.05 eV below this path's.", "HSE06-D3(BJ)'s values are less sure, since the program warned of the saddle (dispersion reference change)."], "states": {"about": "All of these are r²SCAN+rVV10's, unless a key names another method. An atom's number is its place in the cell, and a bonded neighbour is any atom within about 1.3 times the sum of the covalent radii, which at a saddle can be a mere contact. Energies count from the surface before the step, with any arriving gas far away. An imaginary wavenumber is from DFT's curvature along a direction that the optimiser's model gave, so its size is a lower limit. Stiff vibrations are the harmonic ones above 1300 cm⁻¹, of the atoms around the reacting bonds alone. Bader's charges are left out where their basins were doubtful, and on a slab with covalent bonds between like atoms, where their signs can mislead. Löwdin's are on another scale, and are too positive by the electrons that their orbitals miss, as their mean shows. A slab's gap and edges are those of the whole thin slab at its k-points, surface states and underside included, so they aren't the material's own. Those points omit Γ, so they can overstate even the slab's gap, and serve only to compare states. Where a molecule has no bound empty level, its LUMO is a state of its box. The dipole is the whole cell's, and is positive where its positive end is on top.", "in_order": [{"state": "the surface before the step", "is": "a minimum", "bonded_neighbours_Å": {"Ge3": "Ge14 2.48, Ge17 2.48, Ge15 2.48", "Ge110": "Ge16 2.59, Ge2 2.62, Ge4 2.63, Ge6 2.63"}, "loewdin_charges_e": {"Ge3": -0.09, "Ge110": 0.11, "mean of all atoms": 0.03}, "gap_eV": {"r²SCAN+rVV10": 0.6, "HSE06-D3(BJ)": 0.87}, "band_edges_from_the_vacuum_eV": {"r²SCAN+rVV10": {"highest_filled": -4.81, "lowest_empty": -4.21}, "HSE06-D3(BJ)": {"highest_filled": -4.88, "lowest_empty": -4.01}}, "dipole_e_Å": -0.26}, {"state": "the arriving gas", "is": "a molecule of InC₃H₉", "lengths_Å": {"In112–C113": 2.17}, "stiff_vibrations_per_cm": [1450, 1454, 3031, 3106, 3128], "bonded_neighbours_Å": {"In112": "C121 2.17, C117 2.17, C113 2.17", "C113": "H115 1.09, H116 1.09, H114 1.09, In112 2.17"}, "loewdin_charges_e": {"In112": 1.01, "C113": -0.81, "mean of all atoms": 0.03}, "homo_lumo_gap_eV": {"r²SCAN+rVV10": 4.76, "HSE06-D3(BJ)": 5.4}}, {"state": "the path's start", "is": "a minimum", "energy_eV": -0.95, "lengths_Å": {"In112–Ge3": 2.81, "C113–Ge110": 3.38, "In112–C113": 2.2}, "stiff_vibrations_per_cm": [1444, 1450, 3014, 3106, 3109], "bonded_neighbours_Å": {"Ge3": "Ge14 2.45, Ge15 2.45, Ge17 2.45, In112 2.81", "Ge110": "Ge16 2.62, Ge2 2.62, Ge6 2.62, Ge4 2.65", "In112": "C117 2.20, C121 2.20, C113 2.20, Ge3 2.81", "C113": "H116 1.09, H114 1.09, H115 1.09, In112 2.20"}, "loewdin_charges_e": {"Ge3": -0.07, "Ge110": 0.15, "In112": 0.77, "C113": -0.78, "mean of all atoms": 0.03}, "gap_eV": {"r²SCAN+rVV10": 0.6, "HSE06-D3(BJ)": 0.88}, "dipole_e_Å": -0.47}, {"state": "the saddle", "is": "a saddle", "energy_eV": -0.8, "lengths_Å": {"In112–Ge3": 2.76, "C113–Ge110": 2.55, "In112–C113": 2.37}, "angles_deg": {"C113–In112–Ge3": 93, "In112–C113–Ge110": 138}, "imaginary_wavenumber_per_cm": 248, "stiff_vibrations_per_cm": [1365, 1406, 3078, 3232, 3249], "bonded_neighbours_Å": {"Ge3": "Ge15 2.45, Ge14 2.45, Ge17 2.45, In112 2.76", "Ge110": "Ge6 2.60, Ge2 2.60, Ge16 2.78, Ge4 2.86", "In112": "C117 2.18, C121 2.18, C113 2.37, Ge3 2.76", "C113": "H114 1.08, H116 1.08, H115 1.08, In112 2.37"}, "loewdin_charges_e": {"Ge3": -0.1, "Ge110": 0.19, "In112": 0.76, "C113": -0.73, "mean of all atoms": 0.03}, "gap_eV": {"r²SCAN+rVV10": 0.57, "HSE06-D3(BJ)": 0.84}, "dipole_e_Å": -0.17}, {"state": "the path's end", "is": "a minimum", "energy_eV": -1.8, "lengths_Å": {"In112–Ge3": 2.63, "C113–Ge110": 1.98, "In112–C113": 3.82}, "stiff_vibrations_per_cm": [1441, 1445, 3042, 3133, 3137], "bonded_neighbours_Å": {"Ge3": "Ge14 2.43, Ge17 2.43, Ge15 2.44, In112 2.63", "Ge110": "C113 1.98, Ge6 2.60, Ge2 2.61, Ge4 2.61, Ge16 2.90", "In112": "C117 2.17, C121 2.17, Ge3 2.63", "C113": "H115 1.09, H114 1.09, H116 1.09, Ge110 1.98"}, "loewdin_charges_e": {"Ge3": -0.12, "Ge110": 0.3, "In112": 0.77, "C113": -0.68, "mean of all atoms": 0.03}, "gap_eV": {"r²SCAN+rVV10": 0.51, "HSE06-D3(BJ)": 0.78}, "dipole_e_Å": 0.16}]}, "structures": {"about": "Positions in Å of the reacting groups and the atoms that hold them, with the vacuum along +z. The slab is periodic in its plane, so two bonded atoms may be printed a cell apart. The minima and saddles are r²SCAN+rVV10's.", "the path's start": "Ge2 9.30 0.11 18.04; Ge3 5.77 2.00 18.58; Ge4 12.60 2.00 18.02; Ge6 9.30 3.91 18.05; Ge14 6.87 0.10 17.49; Ge15 3.57 2.01 17.49; Ge16 10.39 2.01 16.86; Ge17 6.86 3.91 17.49; Ge110 10.39 2.00 19.48; In112 5.78 2.00 21.40; C113 7.94 1.99 21.80; H114 8.39 2.89 21.38; H115 8.12 1.98 22.88; H116 8.39 1.10 21.36; C117 4.71 3.88 21.81; H118 3.70 3.83 21.41; H119 4.66 4.06 22.89; H120 5.25 4.71 21.35; C121 4.70 0.13 21.81; H122 4.64 -0.04 22.89; H123 3.68 0.20 21.41; H124 5.23 -0.70 21.35", "the saddle": "Ge2 9.31 0.14 18.05; Ge3 5.77 2.00 18.51; Ge4 12.56 2.00 18.05; Ge6 9.30 3.87 18.05; Ge14 6.88 0.09 17.47; Ge15 3.55 2.01 17.49; Ge16 10.39 2.01 16.86; Ge17 6.88 3.92 17.47; Ge110 10.18 2.01 19.63; In112 5.89 2.01 21.27; C113 8.26 2.02 21.30; H114 8.29 2.99 20.83; H115 8.66 1.94 22.31; H116 8.25 1.11 20.71; C117 5.18 3.94 21.96; H118 4.11 4.04 21.75; H119 5.33 4.04 23.04; H120 5.71 4.75 21.46; C121 5.21 0.05 21.96; H122 5.41 -0.06 23.03; H123 4.14 -0.05 21.79; H124 5.74 -0.74 21.42", "the path's end": "Ge2 9.36 0.19 18.11; Ge3 5.78 2.00 18.31; Ge4 12.45 2.00 18.12; Ge6 9.36 3.82 18.11; Ge14 6.94 0.05 17.44; Ge15 3.49 2.01 17.49; Ge16 10.38 2.01 16.79; Ge17 6.93 3.96 17.44; Ge110 10.36 2.01 19.69; In112 6.62 1.97 20.81; C113 10.34 2.02 21.67; H114 9.93 2.97 22.02; H115 11.36 1.91 22.04; H116 9.73 1.19 22.04; C117 6.97 3.91 21.71; H118 6.02 4.43 21.83; H119 7.45 3.81 22.69; H120 7.60 4.50 21.05; C121 6.90 0.01 21.69; H122 7.39 0.08 22.67; H123 5.93 -0.47 21.80; H124 7.52 -0.60 21.03"}, "run_times": ["relaxations with the learned potential PET-MAD and D3(BJ) (111 atoms): 57 s on 8 vCPUs (AMD EPYC).", "search for the step's paths with the learned potential PET-MAD and D3(BJ) (124 atoms): 2,367 s on 16 vCPUs (AMD EPYC).", "r²SCAN+rVV10 relaxation in our DFT code, with the learned potential PET-MAD choosing the steps, 7 runs (111 to 124 atoms): 97 to 1,222 s each on 16 vCPUs (AMD EPYC, Intel Xeon).", "r²SCAN+rVV10 single point in our DFT code, with a search for lower electronic states, 10 runs (111 to 124 atoms): 331 to 1,045 s each on 16 vCPUs (AMD EPYC, AMD EPYC 9755, Intel Xeon, Intel Xeon 6975P-C).", "r²SCAN+rVV10 relaxation of a molecule in our DFT code, with the learned potential PET-MAD choosing the steps (13 atoms): 17 s on 8 vCPUs (AMD EPYC).", "r²SCAN+rVV10 single point of a molecule in our DFT code, with a search for lower electronic states (13 atoms): 26 s on 8 vCPUs (AMD EPYC).", "r²SCAN+rVV10 search for saddles and their ends in our DFT code, with the learned potential PET-MAD choosing the steps (124 atoms): 5,615 s on 16 vCPUs (Intel Xeon).", "rev-vdW-DF2 single point of a molecule in our DFT code, with a search for lower electronic states (13 atoms): 21 s on 8 vCPUs (AMD EPYC).", "RPBE single point of a molecule in our DFT code, with a search for lower electronic states (13 atoms): 12 s on 8 vCPUs (AMD EPYC).", "HSE06-D3(BJ) single point of a molecule in our DFT code, with a search for lower electronic states (13 atoms): 28 s on 8 vCPUs (AMD EPYC).", "rev-vdW-DF2 single point in our DFT code, with a search for lower electronic states (111 atoms): 1,041 s on 16 vCPUs (Intel Xeon).", "RPBE single point in our DFT code, with a search for lower electronic states (111 atoms): 260 s on 16 vCPUs (AMD EPYC).", "HSE06-D3(BJ) single point in our DFT code, with a search for lower electronic states (111 atoms): 1,882 s on 32 vCPUs (Intel Xeon).", "rev-vdW-DF2 single points on 3 structures in our DFT code, with a search for lower electronic states (124 atoms): 2,080 s on 16 vCPUs (Intel Xeon).", "RPBE single points on 3 structures in our DFT code, with a search for lower electronic states (124 atoms): 1,776 s on 16 vCPUs (Intel Xeon).", "HSE06-D3(BJ) single points on 3 structures in our DFT code, with a search for lower electronic states (124 atoms): 126 s on one H100.", "r²SCAN+rVV10 force constants by finite differences in our DFT code, 4 runs (111 to 124 atoms): 1,346 to 4,410 s each on 16 vCPUs (AMD EPYC, Intel Xeon).", "r²SCAN+rVV10 force constants by finite differences in our DFT code (13 atoms): 245 s on 8 vCPUs (AMD EPYC).", "search for the lowest product with the learned potential PET-MAD and D3(BJ) (124 atoms): 417 s on 16 vCPUs (AMD EPYC)."]}